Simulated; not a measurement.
{"formula": "SmZnPO", "space_group": "R-3m", "property": "phonon spectrum", "method": {"name": "harmonic phonons by finite displacements in r²SCAN", "program": "Our DFT code for the forces and phonopy 4.13 for the interpolation, with our own scripts for the force constants and sums", "known_error": "In our tests of r²SCAN on insulators without moments, the highest optical frequency at Γ, without any longitudinal shift, was typically 1.3% from the measured one (91 crystals) and the entropy at 298 K 1.2% (62), with nine in ten within about 6 and 4%, but one soft polar mode was 30% too low."}, "notes": ["The force constants are from frozen waves at 8 distinct wavevectors, on a superlattice that is at least 15 Å across.", "The LO–TO splitting is from Born charges and ε∞ found by perturbation theory in our DFT code with r²SCAN.", "The optical frequencies at Γ are without the shift of the longitudinal modes.", "The sums over the modes are given whether or not the crystal survives to each temperature, and leave out anharmonicity and thermal expansion.", "The sums also lack the part of the 4f electrons that are held in the core.", "An instability between the calculated wavevectors could be missed, as could a weak one to a uniform strain.", "The Debye temperature is that of a Debye spectrum with the same mean frequency, and can lie far from the usual one, which rests on the sound waves.", "The dispersion's lines are in the reciprocal axes of the conventional cell, and run from Γ up to the wave that doubles the primitive cell. A point with * is interpolated, which is least sure for the lowest branches, and can make a real mode imaginary. At ζ = 0 the longitudinal modes have their shift for that direction.", "Wavevectors q are in the reciprocal axes of the conventional cell.", "Our tests of these vibrations against measurement had no crystal with a partly filled 4f shell in the core.", "The remaining notes are on the crystal's structure and ground state.", "Sm is calculated as trivalent, with its 4f electrons held in the core, so their moment and levels are left out. Its PAW file is pslibrary's, regenerated with an added f projector that was set by agreement with VASP.", "Sm's empty 4f level may really lie below the conduction band, and narrow the gap.", "The gap in r²SCAN is typically 20 to 30% too narrow, by our tests."], "caution": "The crystal's structure or ground state is in some doubt; see the notes after the results.", "structure": {"cell": {"a": 3.936, "c": 30.774}, "sites": [["Sm", "6c", 0, 0, 0.1192], ["Zn", "6c", 0, 0, 0.3038], ["P", "6c", 0, 0, 0.3863], ["O", "6c", 0, 0, 0.1947]], "relaxed_in": "r²SCAN", "starting_structure": "a calculated one from the Materials Project"}, "values": {"has_imaginary_modes": false, "highest_frequency_cm-1": 547, "optical_frequencies_at_gamma_cm-1": [78, 78, 88, 88, 112, 112, 133, 136, 183, 226, 283, 283, 294, 294, 321, 340, 340, 401, 401, 443, 450], "highest_longitudinal_frequency_at_gamma_cm-1": 547, "frequencies_at_zone_boundary_cm-1": {"q = (0, 0, 3/2)": [36, 36, 59, 59, 76, 95, 99, 99, 108, 108, 136, 192, 283, 283, 294, 294, 310, 320, 341, 341, 400, 400, 443, 547], "q = (0, 1/2, 1)": [84, 91, 92, 107, 112, 115, 122, 126, 159, 162, 184, 196, 258, 278, 298, 303, 313, 326, 339, 350, 354, 409, 470, 494], "q = (1/2, 0, 1/2)": [86, 88, 95, 103, 116, 117, 121, 123, 161, 161, 184, 190, 258, 276, 299, 302, 313, 332, 334, 349, 355, 409, 468, 497]}, "dispersion_cm-1": {"(ζ, 0, 0)": {"ζ = 0": [0, 0, 0, 78, 78, 88, 91, 112, 112, 133, 136, 183, 226, 283, 294, 294, 309, 321, 340, 401, 401, 426, 443, 450], "ζ = 3/8*": [79, 90, 93, 94, 115, 117, 120, 120, 154, 162, 172, 183, 248, 279, 296, 307, 310, 330, 333, 347, 371, 409, 468, 493], "ζ = 3/4": [66, 70, 86, 87, 105, 116, 118, 125, 132, 143, 151, 179, 231, 290, 293, 303, 321, 322, 330, 356, 388, 405, 470, 482], "ζ = 9/8*": [46, 49, 69, 73, 93, 101, 110, 110, 116, 123, 133, 184, 233, 286, 292, 298, 310, 320, 335, 387, 390, 402, 455, 498], "ζ = 3/2": [84, 91, 92, 107, 112, 115, 122, 126, 159, 162, 184, 196, 258, 278, 298, 303, 313, 326, 339, 350, 354, 409, 470, 494]}, "(ζ, ζ, 0)": {"ζ = 0": [0, 0, 0, 78, 78, 88, 91, 112, 112, 133, 136, 183, 226, 283, 294, 294, 309, 321, 340, 401, 401, 426, 443, 450], "ζ = 1/6*": [77, 80, 94, 102, 106, 114, 125, 125, 139, 143, 157, 176, 237, 284, 300, 310, 318, 325, 331, 349, 379, 412, 475, 476], "ζ = 1/4": [95, 98, 109, 111, 111, 117, 133, 138, 153, 161, 173, 176, 253, 274, 299, 314, 317, 332, 335, 337, 360, 420, 479, 482], "ζ = 1/3*": [102, 103, 107, 112, 114, 124, 143, 143, 159, 163, 174, 174, 262, 268, 292, 318, 318, 328, 335, 346, 353, 428, 480, 481], "ζ = 1/2": [84, 91, 92, 107, 112, 115, 122, 126, 159, 162, 184, 196, 258, 278, 298, 303, 313, 326, 339, 350, 354, 409, 470, 494]}, "(0, 0, ζ)": {"ζ = 0": [0, 0, 0, 78, 78, 88, 88, 112, 112, 133, 139, 183, 283, 283, 294, 294, 308, 321, 340, 340, 401, 401, 443, 547], "ζ = 3/8*": [12, 12, 22, 75, 75, 90, 90, 111, 111, 130, 137, 185, 283, 283, 294, 294, 308, 321, 340, 340, 401, 401, 443, 547], "ζ = 3/4*": [23, 23, 44, 69, 69, 94, 94, 110, 110, 120, 136, 188, 283, 283, 294, 294, 309, 321, 340, 340, 400, 400, 443, 547], "ζ = 9/8*": [32, 32, 63, 63, 64, 98, 98, 106, 109, 109, 136, 191, 283, 283, 294, 294, 310, 320, 341, 341, 400, 400, 443, 547], "ζ = 3/2": [36, 36, 59, 59, 76, 95, 99, 99, 108, 108, 136, 192, 283, 283, 294, 294, 310, 320, 341, 341, 400, 400, 443, 547]}}, "density_of_states": {"bin_width_cm-1": 40, "percent_of_modes": [0, 4, 22, 15, 9, 2, 5, 14, 13, 4, 4, 5, 4, 0]}, "mean_frequency_cm-1": 236, "mean_frequency_by_element_cm-1": {"Sm": 134, "Zn": 143, "P": 281, "O": 386}, "debye_temperature_of_the_mean_frequency_K": 453, "widest_gap_cm-1": 26, "branch_groups": [{"branches": 12, "range_cm-1": [0, 196], "kinetic_energy_percent": {"Sm": 48, "Zn": 43}}, {"branches": 10, "range_cm-1": [222, 428], "kinetic_energy_percent": {"P": 51, "O": 39}}, {"branches": 2, "range_cm-1": [443, 547], "kinetic_energy_percent": {"O": 95}}], "zero_point_energy_meV_per_atom": 43.9, "vibrational_free_energy_meV_per_atom": {"50 K": 44, "100 K": 41, "200 K": 26, "298 K": 3, "600 K": -111, "1000 K": -320}, "vibrational_entropy_J_per_K_mol_atoms": {"50 K": 2.3, "100 K": 8.2, "200 K": 19.1, "298 K": 27.4, "600 K": 43.6, "1000 K": 56.1}, "isochoric_heat_capacity_J_per_K_mol_atoms": {"50 K": 5.3, "100 K": 12.0, "200 K": 19.2, "298 K": 21.9, "600 K": 24.1, "1000 K": 24.6}, "isochoric_specific_heat_at_298_K_J_per_g_K": 0.334, "mean_on_site_force_constant_N_per_m": {"Sm": 188, "Zn": 95, "P": 154, "O": 147}, "rms_displacement_along_one_axis_at_298_K_Å": {"Sm": 0.068, "Zn": 0.092, "P": 0.076, "O": 0.078}, "rms_displacement_along_one_axis_at_0_K_Å": {"Sm": 0.031, "Zn": 0.046, "P": 0.047, "O": 0.055}, "rms_displacement_by_axis_at_298_K_Å": {"Sm": {"c": 0.069, "perpendicular to c": 0.068}, "Zn": {"c": 0.099, "perpendicular to c": 0.089}, "P": {"c": 0.077, "perpendicular to c": 0.076}, "O": {"c": 0.075, "perpendicular to c": 0.079}}}, "ground_state": {"method": "r²SCAN", "program": "our DFT code", "energy_above_hull_meV_per_atom": 0, "magnetic_order_without_4f_moments": "none"}, "notes_on_the_results": {"notes": ["The zone's boundary is listed only where a wave doubles the cell. The softest mode there has 75% of its kinetic energy on Sm and 12% on Zn, and moves the atoms mostly perpendicular to c.", "The remaining notes are on the crystal's structure and ground state.", "Learned potentials relaxed some other structures of this formula and put them higher, and DFT didn't calculate them, so one may still be lower."]}, "run_times": {"this_property": ["Our DFT code, r²SCAN single point, 9 runs (8 atoms, 256 k-points): 9 to 30 s each on 4 vCPUs (AMD EPYC), summing to 4.0 min.", "Our DFT code, r²SCAN single point, 48 runs: from 12 s (16 atoms, 128 k-points) to 59 s (32 atoms, 64 k-points) on 16 vCPUs (AMD EPYC), summing to 30 min.", "Our DFT code, r²SCAN DFPT permittivity and Born charges with their ground state (8 atoms, 121 k-points, 864-point k-mesh for the field's response in a reduced basis, 2,560-point k-mesh for the sum of the electric susceptibility): 5.8 min on 16 vCPUs (Intel Xeon).", "phonopy, phonon spectrum and thermal properties from given force constants (8 atoms): 3 s on 4 vCPUs (Intel Xeon).", "phonopy, phonon density of states from given force constants (8 atoms): 2 s on 4 vCPUs (Intel Xeon).", "phonopy, phonon dispersion from given force constants (8 atoms): 2 s on 4 vCPUs (Intel Xeon).", "Together these used 9.9 vCPU-hours."]}}